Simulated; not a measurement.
{"formula": "LaMgNi10", "space_group": "Pmmm", "property": "electric field gradients and quadrupole couplings", "method": {"name": "r²SCAN", "program": "our DFT code", "known_error": "In our tests on 74 crystals, none a known magnet or with a U, 83 quadrupole couplings lay typically 10% from the measured ones, but small ones can be far off, and in four salts with nearly degenerate d orbitals Fe's Mössbauer splittings were mostly 1.6 to 3 times too large."}, "notes": ["The gradients are for atoms at rest. Vzz is the tensor's principal value of largest size. A coupling is the size of eQVzz/h, for the isotope's tabulated quadrupole moment Q (Stone, IAEA, INDC(NDS)-0833, 2021). A site's number counts its element's sites in the structure's order.", "The gradients are those of the magnetic state, whose order, uneven filling of the orbitals or slight distortion can give a site a gradient or an asymmetry that the structure's symmetry forbids. Where it makes a site's atoms differ, the largest is given. An NQR line leaves out the hyperfine field of that order, which would split it.", "The remaining notes are on the crystal's structure and ground state.", "r²SCAN can give a metal moments that are too large, or that the real one lacks, and can choose the wrong order."], "caution": "Some of these results are doubtful; see the notes after them.", "values": {"sites": {"La": {"Vzz_1e21_V_per_m2": 5.98, "asymmetry": 0.41, "Vzz_axis": "along a", "isotope": "139La", "quadrupole_coupling_size_MHz": 29.8, "highest_NQR_line_MHz": 6.27}, "Mg": {"Vzz_1e21_V_per_m2": 1.73, "asymmetry": 0.15, "isotope": "25Mg", "quadrupole_coupling_size_MHz": 8.34, "highest_NQR_line_MHz": 2.49}, "Ni1": {"Vzz_1e21_V_per_m2": -0.47, "asymmetry": 0.13, "isotope": "61Ni", "quadrupole_coupling_size_MHz": 1.86, "highest_NQR_line_MHz": 0.932}, "Ni2": {"Vzz_1e21_V_per_m2": -2.65, "asymmetry": 0.83, "isotope": "61Ni", "quadrupole_coupling_size_MHz": 10.4, "highest_NQR_line_MHz": 5.76}, "Ni3": {"Vzz_1e21_V_per_m2": -0.91, "asymmetry": 0.6, "isotope": "61Ni", "quadrupole_coupling_size_MHz": 3.58, "highest_NQR_line_MHz": 1.9}, "Ni4": {"Vzz_1e21_V_per_m2": -0.23, "asymmetry": 0.1, "isotope": "61Ni", "quadrupole_coupling_size_MHz": 0.91, "highest_NQR_line_MHz": 0.456}, "Ni5": {"Vzz_1e21_V_per_m2": 1.09, "asymmetry": 0.85, "isotope": "61Ni", "quadrupole_coupling_size_MHz": 4.28, "highest_NQR_line_MHz": 2.38}}}, "structure": {"cell": {"a": 3.943, "b": 4.805, "c": 8.383}, "sites": [["La", "1a", 0, 0, 0], ["Mg", "1g", 0, 0.5, 0.5], ["Ni", "1d", 0.5, 0, 0.5], ["Ni", "1f", 0.5, 0.5, 0], ["Ni", "2q", 0, 0, 0.3445], ["Ni", "2r", 0, 0.5, 0.1842], ["Ni", "4v", 0.5, 0.2542, 0.259]], "relaxed_in": "r²SCAN", "starting_structure": "a calculated one from the Alexandria database"}, "ground_state": {"method": "r²SCAN", "program": "our DFT code", "energy_above_hull_meV_per_atom": 58, "magnetic_order": "ferromagnetic"}, "notes_on_the_results": {"notes": ["The gradient at Ni1, Ni2, Ni3, Ni4 and Ni5 is less sure than the known error says. In our repeats of gradients over 0.3 × 10²¹ V/m² that passed our other checks, our DFT code's and VASP's sizes differed by over a quarter at 17 of 48 sites of Ni and 12 of 44 of Ir, against 4% of all others.", "At Mg, Ni1, Ni2, Ni3, Ni4 and Ni5, a coarser mesh of k-points may change the gradient by up to a quarter, or by 0.04 × 10²¹ V/m² where it is small.", "Where the asymmetry is near 1, Vzz's sign and axis say little."]}, "run_times": {"this_property": ["Our DFT code, r²SCAN single point with electric field gradients, 2 runs (12 atoms, spin-polarised): 33 s (550 k-points) and 3.2 min (1,120 k-points) on 16 vCPUs."]}}